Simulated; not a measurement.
{"material": "Al0.75Sc0.25N with Ga on 16.7% of the cation sites, stress-free", "wanted": "its permittivity, stiffness and piezoelectric constants", "series": ["Wurtzites with 8 Ga on cation sites, in a cell of 48 formula units, stress-free: the host changes", "Al0.75Sc0.25N with 8 X on cation sites, in a cell of 48 formula units, stress-free: the element X changes", "Al0.75Sc0.25N with n Ga on cation sites, in a cell of 48 formula units, stress-free: the number n changes"], "method": "Plane-wave PAW DFT in our DFT code, at 0 K, in a neutral periodic cell of 48 formula units, Al28Sc12Ga8N48, with a smooth cutoff centred at 570 eV (510 in HSE06). Structures were searched with the learned potential PET-MAD, and relaxed on the forces of r²SCAN+rVV10. The cations are in one fixed quasi-random arrangement. The cell's a and c are relaxed, and it keeps its hexagonal shape. Values in r²SCAN, PBEsol, LDA and HSE06 are each relaxed again in that functional, on its own lattice. Gaps are between the last filled and the first empty level on four k-points that include Γ, after a search for lower electronic states. Optical permittivities and Born charges are by perturbation theory, on k-points that our DFT code refines. The ions' harmonic response, the stiffness and the Berry phases are by finite differences on the k-point (¼, ¼, ¼), and in HSE06 on those four points.", "definitions": "Permittivities are relative and at fixed strain, stiffnesses are at fixed field, and piezoelectric constants are the proper ones. All are those of one domain, with no part from moving walls, hopping defects or a change of phase. Axis 3 is c, from a cation to the anion that it bonds along c, and the tensors are averaged about it. d33f = e33/C33 and e31f = e31 − e33·C13/C33 are a clamped film's, kt² = e33²/(e33² + ε₀·ε33·C33), and the sound speed is the longitudinal one at open circuit. The effective polar frequency is that at which one vibration with all the Born charges' strength would give the ions' part of the permittivity. The shifts are means along axis 3, for a field or a strain along it, and linearity is tested only there. Coordinations are Hoppe's effective ones.", "known_errors": ["Mean errors of r²SCAN+rVV10 against measurements at room temperature, with marks that were set beforehand: undoped wurtzites' stiffness, 5% on 15 values (mark 10%); undoped wurtzites' piezoelectric constants, 17% on 6 values (mark 20%); undoped wurtzites' static permittivity, 8% on 5 values (mark 15%); AlScN's stiffness, 5% on 14 values (mark 10%) and 8% on 6 changes with doping (mark 50%); AlScN's piezoelectric constants e, 10% on 11 values (mark 20%) and 22% on 2 changes with doping (mark 50%); AlScN's piezoelectric constants d, 13% on 7 values (mark 30%); d33 in wurtzite alloys other than AlScN, 57% on 4 values (mark 30%), which misses; their gain in d33, 37% on 6 changes with doping (mark 50%); AlN alloys' coupling, 36% on 7 values (mark 30%) and 65% on 2 changes with doping (mark 50%), which misses; AlN alloys' sound speed, 6% on 5 values (mark 7%) and 20% on 3 changes with doping (mark 50%); AlN alloys' static permittivity, 19% on 8 values (mark 20%); wurtzites' optical permittivity, 12% on 11 values (mark 10%) and 37% on 5 changes with doping (mark 50%), which misses.", "For AlN and its alloys alone, the sizes were off by these amounts: static permittivity −35 to +15% (9 values); constants e −13 to +24% (14 values); constants d −22 to +28% (9 values); coupling −4 to +94% (7 values); stiffness −16 to +14% (19 values); optical permittivity −6 to −3% (3 values).", "Most alloys' measured values are films' or resonators', and laboratories differ by up to about half, so that error may not all be the method's. Strained films, GaN's piezoelectric constants and hosts other than AlN, GaN and ZnO weren't checked against measurements.", "Against denser k-meshes, in three alloys, the semilocal permittivities, stiffnesses and e33 moved by 0.2% at most, and the shears' e by under 2%.", "In 8 polar cells VASP, along our DFT code's patterns of shifts, differed on average by 12.6% in the ions' part of ε33, 1.2% in e33 and 0.3% in C33.", "In 12 nitride alloys, the standard deviation between two or three quasi-random arrangements was 0 to 8% in e33, 1 to 12% in d33f and 0 to 5% in ε33."], "phases": {"wurtzite": {"static_permittivity_33": {"r²SCAN+rVV10": 11.99, "r²SCAN": 12.02, "PBEsol": 12.75, "LDA": 12.48, "HSE06": 11.83}, "static_permittivity_11": {"r²SCAN+rVV10": 9.34, "r²SCAN": 9.38, "PBEsol": 9.9, "LDA": 9.68, "HSE06": 9.15}, "optical_permittivity_33": {"r²SCAN+rVV10": 5.18, "r²SCAN": 5.16, "PBEsol": 5.66, "LDA": 5.58, "HSE06": 4.94}, "optical_permittivity_11": {"r²SCAN+rVV10": 4.97, "r²SCAN": 4.96, "PBEsol": 5.4, "LDA": 5.33, "HSE06": 4.75}, "e33_C_per_m2": {"r²SCAN+rVV10": 2.02, "r²SCAN": 1.94, "PBEsol": 2.09, "LDA": 2.2, "HSE06": 2.02}, "e31_C_per_m2": {"r²SCAN+rVV10": -0.67, "r²SCAN": -0.64, "PBEsol": -0.69, "LDA": -0.72, "HSE06": -0.66}, "e15_C_per_m2": {"r²SCAN+rVV10": -0.28, "r²SCAN": -0.26, "PBEsol": -0.29, "LDA": -0.31, "HSE06": -0.27}, "d33_pm_per_V": {"r²SCAN+rVV10": 12.4, "r²SCAN": 11.7, "PBEsol": 14.5, "LDA": 15.1, "HSE06": 12.4}, "d31_pm_per_V": {"r²SCAN+rVV10": -4.8, "r²SCAN": -4.5, "PBEsol": -5.5, "LDA": -5.8, "HSE06": -4.7}, "d15_pm_per_V": {"r²SCAN+rVV10": -2.8, "r²SCAN": -2.6, "PBEsol": -3.1, "LDA": -3.2, "HSE06": -2.7}, "d33f_pm_per_V": {"r²SCAN+rVV10": 7.77, "r²SCAN": 7.43, "PBEsol": 8.73, "LDA": 8.89, "HSE06": 7.81}, "e31f_C_per_m2": {"r²SCAN+rVV10": -1.66, "r²SCAN": -1.56, "PBEsol": -1.77, "LDA": -1.91, "HSE06": -1.65}, "thickness_coupling_kt2_percent": {"r²SCAN+rVV10": 12.9, "r²SCAN": 11.9, "PBEsol": 13.9, "LDA": 15.0, "HSE06": 13.1}, "C33_GPa": {"r²SCAN+rVV10": 260, "r²SCAN": 262, "PBEsol": 239, "LDA": 247, "HSE06": 259}, "C11_GPa": {"r²SCAN+rVV10": 325, "r²SCAN": 324, "PBEsol": 306, "LDA": 321, "HSE06": 327}, "C12_GPa": {"r²SCAN+rVV10": 147, "r²SCAN": 144, "PBEsol": 143, "LDA": 153, "HSE06": 146}, "C13_GPa": {"r²SCAN+rVV10": 127, "r²SCAN": 124, "PBEsol": 124, "LDA": 133, "HSE06": 126}, "C44_GPa": {"r²SCAN+rVV10": 100, "r²SCAN": 100, "PBEsol": 92, "LDA": 96, "HSE06": 102}, "sound_speed_along_c_km_per_s": {"r²SCAN+rVV10": 8.83, "r²SCAN": 8.82, "PBEsol": 8.52, "LDA": 8.61, "HSE06": 8.83}, "gap_eV": {"r²SCAN+rVV10": 3.93, "r²SCAN": 3.95, "PBEsol": 3.43, "LDA": 3.43, "HSE06": 4.78}, "lattice_constants_A": {"r²SCAN+rVV10": [3.228, 5.052], "r²SCAN": [3.231, 5.065], "PBEsol": [3.232, 5.05], "LDA": [3.207, 5.003], "HSE06": [3.23, 5.052]}, "what_explains_them_in_r²SCAN+rVV10": {"c_over_a": 1.565, "mean_u": 0.3883, "least_and_most_buckling_of_a_column_A": [0.37, 0.65], "volume_per_cation_site_A3": 22.79, "density_g_per_cm3": 3.833, "by_element": {"Al": {"coordination": 4.0, "bond_A": 1.901, "bader_charge_e": 2.49, "born_charge_11_33_e": [2.61, 2.72], "shift_against_N_pm_per_MV_per_cm": 0.24, "shift_against_N_pm_per_percent_of_strain": 0.92}, "Ga": {"coordination": 4.0, "bond_A": 1.957, "bader_charge_e": 1.65, "born_charge_11_33_e": [2.65, 2.78], "shift_against_N_pm_per_MV_per_cm": 0.27, "shift_against_N_pm_per_percent_of_strain": 0.87}, "Sc": {"coordination": 4.0, "bond_A": 2.073, "bader_charge_e": 1.89, "born_charge_11_33_e": [3.0, 3.26], "shift_against_N_pm_per_MV_per_cm": 0.42, "shift_against_N_pm_per_percent_of_strain": 2.33}, "N": {"coordination": 3.8, "bond_A": 1.939, "bader_charge_e": -2.2, "born_charge_11_33_e": [-2.72, -2.87]}}, "largest_shear_stress_that_the_held_shape_leaves_GPa": 0.6, "effective_polar_frequency_11_33_per_cm": [607, 512], "ions'_part_of_the_permittivity_33": {"linear": 6.81, "between fields of ±1 MV/cm": 6.8}, "with_the_ions_clamped": {"e33_C_per_m2": -0.6, "C33_GPa": 391}, "ions'_part_of_e33_C_per_m2": {"linear": 2.62, "between strains of ±0.5%": 2.62}}}}, "changes": {"from": "AlN with Sc on 25% of the cation sites, stress-free", "the wurtzite phase's static permittivity along c": {"r²SCAN+rVV10": 0.02, "r²SCAN": 0.04, "PBEsol": -0.05, "LDA": -0.1, "HSE06": -0.03, "methods_agree_on_the_sign": "too close to tell"}, "the wurtzite phase's e33, in C/m²": {"r²SCAN+rVV10": -0.23, "r²SCAN": -0.23, "PBEsol": -0.27, "LDA": -0.29, "HSE06": -0.25, "methods_agree_on_the_sign": "yes"}, "the wurtzite phase's d33 with its plane clamped, in pm/V": {"r²SCAN+rVV10": -1.29, "r²SCAN": -1.23, "PBEsol": -1.82, "LDA": -1.95, "HSE06": -1.39, "methods_agree_on_the_sign": "yes"}, "the wurtzite phase's thickness coupling kt², in %": {"r²SCAN+rVV10": -3.2, "r²SCAN": -3.1, "PBEsol": -4.1, "LDA": -4.5, "HSE06": -3.5, "methods_agree_on_the_sign": "yes"}, "the wurtzite phase's C33, in GPa": {"r²SCAN+rVV10": 12, "r²SCAN": 11, "PBEsol": 15, "LDA": 17, "HSE06": 13, "methods_agree_on_the_sign": "yes"}}, "r²SCAN+rVV10_structure_of_the_wurtzite_phase": {"cell_A": [[9.683, 0.0, 0.0], [0.0, 11.181, 0.0], [0.0, 0.0, 10.104]], "fractional_positions": {"Al": "0.9993 0.0039 0.0001; 0.1609 0.2511 0.0031; 0.9986 0.1630 0.2500; 0.1625 0.4121 0.2475; 0.9941 0.0013 0.5021; 0.9941 0.1665 0.7528; 0.0002 0.4995 0.9996; 0.1569 0.9207 0.2571; 0.9948 0.4982 0.5029; 0.1572 0.7534 0.5061; 0.9920 0.6655 0.7489; 0.1586 0.9194 0.7469; 0.3303 0.1725 0.2602; 0.5024 0.4086 0.2582; 0.5095 0.2490 0.4991; 0.3328 0.4966 0.0093; 0.5009 0.7494 0.9992; 0.5064 0.9213 0.2559; 0.5084 0.7509 0.5040; 0.5032 0.9140 0.7473; 0.8369 0.2467 0.0008; 0.6695 0.1615 0.2560; 0.8341 0.2493 0.5024; 0.6749 0.1645 0.7477; 0.8384 0.7499 0.9991; 0.8379 0.9207 0.2507; 0.6755 0.5004 0.5029; 0.8403 0.9167 0.7507", "Ga": "0.1540 0.2525 0.5003; 0.1587 0.4162 0.7554; 0.0023 0.6701 0.2535; 0.6737 0.9990 0.5046; 0.8377 0.4145 0.7530; 0.6672 0.5015 0.0008; 0.8337 0.7508 0.5019; 0.6752 0.6715 0.7545", "Sc": "0.1562 0.7509 0.9912; 0.3294 0.9996 0.0058; 0.5030 0.2528 0.0024; 0.3327 0.9951 0.4840; 0.3289 0.1645 0.7375; 0.5053 0.4170 0.7415; 0.3319 0.6723 0.2448; 0.3283 0.4971 0.4858; 0.3329 0.6689 0.7432; 0.6725 0.9957 0.9919; 0.8367 0.4122 0.2446; 0.6692 0.6712 0.2428", "N": "0.0004 0.0030 0.1900; 0.1624 0.2473 0.1939; 0.9922 0.1623 0.4386; 0.1453 0.4140 0.4330; 0.9972 0.0049 0.6903; 0.1465 0.2531 0.6922; 0.9990 0.1680 0.9425; 0.1655 0.4168 0.9508; 0.0131 0.5062 0.1851; 0.1590 0.7639 0.1948; 0.0014 0.6620 0.4474; 0.1455 0.9119 0.4433; 0.9984 0.5040 0.6910; 0.1481 0.7560 0.6973; 0.9835 0.6552 0.9346; 0.1545 0.9265 0.9334; 0.3311 0.0034 0.2234; 0.5017 0.2440 0.2098; 0.3342 0.1819 0.4504; 0.5176 0.4121 0.4481; 0.3322 0.9832 0.6930; 0.5158 0.2400 0.6867; 0.3219 0.1740 0.9442; 0.4962 0.4274 0.9457; 0.3343 0.4841 0.2040; 0.4998 0.7677 0.1845; 0.3319 0.6840 0.4575; 0.5170 0.9088 0.4413; 0.3217 0.4935 0.6876; 0.5143 0.7548 0.6898; 0.3406 0.6592 0.9575; 0.4971 0.9056 0.9333; 0.6692 0.0002 0.2000; 0.8329 0.2343 0.1885; 0.6719 0.1667 0.4441; 0.8343 0.4141 0.4512; 0.6721 0.9980 0.7027; 0.8348 0.2467 0.6906; 0.6799 0.1718 0.9336; 0.8379 0.4122 0.9518; 0.6546 0.4928 0.1929; 0.8459 0.7612 0.1864; 0.6661 0.6629 0.4482; 0.8379 0.9174 0.4397; 0.6820 0.5081 0.6905; 0.8383 0.7558 0.6944; 0.6698 0.6721 0.9524; 0.8508 0.9093 0.9376"}}, "run_times": ["one phase's search with PET-MAD, and its r²SCAN+rVV10 relaxations in our DFT code, 2 runs (96 atoms): 133 to 204 s each on 8 vCPUs (AMD EPYC).", "r²SCAN+rVV10 relaxations and responses to fields and strains, for 1 phase, in our DFT code (96 atoms): 976 s on 16 vCPUs (AMD EPYC).", "the phases relaxed again in r²SCAN, in our DFT code, with steps from PET-MAD (96 atoms): 54 s on 8 vCPUs (AMD EPYC).", "r²SCAN relaxations and responses to fields and strains, for 1 phase, in our DFT code (96 atoms): 513 s on 16 vCPUs (AMD EPYC).", "the phases relaxed again in PBEsol, in our DFT code, with steps from PET-MAD (96 atoms): 57 s on 8 vCPUs (AMD EPYC).", "PBEsol relaxations and responses to fields and strains, for 1 phase, in our DFT code (96 atoms): 397 s on 16 vCPUs (AMD EPYC).", "the phases relaxed again in LDA, in our DFT code, with steps from PET-MAD (96 atoms): 52 s on 8 vCPUs (AMD EPYC).", "LDA relaxations and responses to fields and strains, for 1 phase, in our DFT code (96 atoms): 370 s on 16 vCPUs (AMD EPYC).", "HSE06 relaxations and responses to fields and strains, for 1 phase, in our DFT code (96 atoms): 125 s on one H200."]}